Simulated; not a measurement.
{"formula": "In2Se2S", "space_group": "I4_1md", "property": "shifts of the vibrations at Γ with pressure", "method": {"name": "harmonic modes at Γ, from force constants by displacements in r²SCAN+rVV10, in cells with 2% less and more volume, with the shape and atoms relaxed", "program": "The DFT code, with our own scripts for the modes and their slopes", "known_error": "In our tests on 14 insulators without moments, half of 62 measured slopes, all under 10 cm⁻¹ per GPa, were met within 0.4, and nine in ten within 1.1."}, "notes": ["A Grüneisen parameter is −d ln ν/d ln V, and a slope is that times the frequency over the bulk modulus, both at zero pressure and 0 K.", "Under 50 cm⁻¹ neither a Grüneisen parameter nor a slope counts as a value, since a small error in the forces can change them much.", "In our tests, two codes' Grüneisen parameters differed by up to 0.15 for lines above 170 cm⁻¹, and mostly by up to 0.4 for those from 90 to 150, and none under 90 was compared. For a line near 90 cm⁻¹ that pressure softens fast, they were −5.9 and −4.4.", "Polar modes are taken at their transverse frequencies.", "The remaining notes are on the crystal's structure and ground state.", "The gap in r²SCAN+rVV10 is typically 20 to 30% too narrow, by our tests."], "caution": "Some of these results are doubtful; see the notes after them.", "values": {"highest_mode_slope_cm-1_per_GPa": 1.2, "highest_mode_gruneisen_parameter": 0.07, "least_gruneisen_parameter_of_modes_from_50_cm-1": -0.4, "modes": [{"frequency_cm-1": 31, "symmetry": "B2", "allowed_in": "Raman", "gruneisen_parameter": null, "slope_cm-1_per_GPa": null, "kinetic_energy_and_motion": "In 61%, Se 39%"}, {"frequency_cm-1": 39, "symmetry": "E", "allowed_in": "Raman and infrared", "gruneisen_parameter": null, "slope_cm-1_per_GPa": null, "kinetic_energy_and_motion": "In 66%, Se 24%"}, {"frequency_cm-1": 55, "symmetry": "E", "allowed_in": "Raman and infrared", "gruneisen_parameter": 0.2, "slope_cm-1_per_GPa": 0.6, "kinetic_energy_and_motion": "S 40%, In 34%, Se 26%"}, {"frequency_cm-1": 65, "symmetry": "A2", "allowed_in": "neither Raman nor infrared", "gruneisen_parameter": -0.4, "slope_cm-1_per_GPa": -1.3, "kinetic_energy_and_motion": "In 72%, Se 28%"}, {"frequency_cm-1": 73, "symmetry": "B1", "allowed_in": "Raman", "gruneisen_parameter": 0.1, "slope_cm-1_per_GPa": 0.4, "kinetic_energy_and_motion": "In 57%, Se 25%, S 18%"}, {"frequency_cm-1": 79, "symmetry": "E", "allowed_in": "Raman and infrared", "gruneisen_parameter": 0.4, "slope_cm-1_per_GPa": 1.5, "kinetic_energy_and_motion": "S 54%, Se 27%, In 19%"}, {"frequency_cm-1": 107, "symmetry": "A1", "allowed_in": "Raman and infrared", "gruneisen_parameter": 0.2, "slope_cm-1_per_GPa": 1.1, "kinetic_energy_and_motion": "In 64%, Se 26%"}, {"frequency_cm-1": 140, "symmetry": "B1", "allowed_in": "Raman", "gruneisen_parameter": 0.2, "slope_cm-1_per_GPa": 1.2, "kinetic_energy_and_motion": "In 53%, Se 44%"}, {"frequency_cm-1": 153, "symmetry": "B2", "allowed_in": "Raman", "gruneisen_parameter": 0.7, "slope_cm-1_per_GPa": 5.1, "kinetic_energy_and_motion": "Se 61%, In 39%"}, {"frequency_cm-1": 162, "symmetry": "A2", "allowed_in": "neither Raman nor infrared", "gruneisen_parameter": 0.9, "slope_cm-1_per_GPa": 7.5, "kinetic_energy_and_motion": "Se 72%, In 28%"}, {"frequency_cm-1": 164, "symmetry": "E", "allowed_in": "Raman and infrared", "gruneisen_parameter": 0.5, "slope_cm-1_per_GPa": 4.0, "kinetic_energy_and_motion": "Se 60%, In 39%"}, {"frequency_cm-1": 192, "symmetry": "A1", "allowed_in": "Raman and infrared", "gruneisen_parameter": 0.42, "slope_cm-1_per_GPa": 4.1, "kinetic_energy_and_motion": "Se 62%, In 29%"}, {"frequency_cm-1": 196, "symmetry": "E", "allowed_in": "Raman and infrared", "gruneisen_parameter": 0.74, "slope_cm-1_per_GPa": 7.4, "kinetic_energy_and_motion": "Se 75%, In 23%"}, {"frequency_cm-1": 200, "symmetry": "A1", "allowed_in": "Raman and infrared", "gruneisen_parameter": 0.7, "slope_cm-1_per_GPa": 7.2, "kinetic_energy_and_motion": "Se 73%, In 17%"}, {"frequency_cm-1": 202, "symmetry": "E", "allowed_in": "Raman and infrared", "gruneisen_parameter": 0.66, "slope_cm-1_per_GPa": 6.8, "kinetic_energy_and_motion": "Se 49%, In 49%"}, {"frequency_cm-1": 208, "symmetry": "B1", "allowed_in": "Raman", "gruneisen_parameter": 0.68, "slope_cm-1_per_GPa": 7.2, "kinetic_energy_and_motion": "In 50%, Se 49%"}, {"frequency_cm-1": 216, "symmetry": "B1", "allowed_in": "Raman", "gruneisen_parameter": 0.65, "slope_cm-1_per_GPa": 7.2, "kinetic_energy_and_motion": "Se 80%"}, {"frequency_cm-1": 304, "symmetry": "B1", "allowed_in": "Raman", "gruneisen_parameter": 0.48, "slope_cm-1_per_GPa": 7.4, "kinetic_energy_and_motion": "S 67%, In 30%; stretches In–S"}, {"frequency_cm-1": 307, "symmetry": "A1", "allowed_in": "Raman and infrared", "gruneisen_parameter": 0.46, "slope_cm-1_per_GPa": 7.3, "kinetic_energy_and_motion": "S 63%, In 35%; stretches In–S"}, {"frequency_cm-1": 342, "symmetry": "E", "allowed_in": "Raman and infrared", "gruneisen_parameter": 0.07, "slope_cm-1_per_GPa": 1.2, "kinetic_energy_and_motion": "S 84%, In 15%; stretches In–S"}], "bulk_modulus_GPa": 20, "percent_change_of_axes_for_1_percent_of_volume": {"a": 0.27, "c": 0.45}}, "structure": {"cell": {"a": 7.421, "c": 11.952}, "sites": [["In", "8b", 0, 0.2388, 0], ["Se", "8b", 0, 0.24, 0.2171], ["S", "4a", 0, 0, 0.6297]], "relaxed_in": "r²SCAN+rVV10", "starting_structure": "a calculated one from the Alexandria database"}, "ground_state": {"method": "r²SCAN+rVV10", "program": "dft", "energy_above_hull_meV_per_atom": 86, "magnetic_order": "none"}, "notes_on_the_results": {"notes": ["In its harmonic spectrum, by frozen waves, a mode at Γ or on the zone's boundary is too soft, beside the calculation's noise, to be sure of its frequency or that it's real."]}, "run_times": {"this_property": ["r²SCAN+rVV10 relaxation in a fixed cell, 5 runs (10 atoms, 5×5×5 k-mesh): from 10 s (3 steps) to 15 s (5 steps) on 16 vCPUs (AMD EPYC), summing to 65 s.", "r²SCAN+rVV10 finite-difference Γ-point phonons with their ground state, 3 runs (10 atoms, 75 k-points): 32 to 69 s each on 16 vCPUs, summing to 2.4 min.", "Together these used 55 vCPU-minutes."]}}